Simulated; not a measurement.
{"material": "amorphous SiO₂/largely crystalline HfO₂ with an oxide layer of 75% Ge and 25% Be", "family": "dipole layers between amorphous silica and largely crystalline hafnia", "design": {"dopant": "Ge", "codopant": "Be", "share": 25}, "added_cations_1e14_per_cm2": {"Be": 1.81, "Ge": 5.44}, "method": "Learned potentials made this structure. NEP89 quenched the two films, and PET-MAD relaxed them, and then, with every mass set to 25 u, melted the middle of the stack at 5000 K, held it at 3200 K for 4.5 ps, cooled it to 1400 K in 9 ps and then to 100 K, and relaxed it. r²SCAN at 500 eV (PAW, Γ point, dipole correction) then relaxed it for up to 12 steps, towards 0.12 eV/Å. Atoms tagged 0 stayed where the potentials put them, and those tagged 2 moved as one body. The undoped stacks' and crystalline oxides' values were calculated beforehand in the DFT code, with the same PAW files. A threshold shift is the vacuum step of a blank, which is the same stack with a layer of HfO₂, less this stack's.", "check_against_measurements": "This method missed its check: for six elements, differences between mean shifts were 0.32 V off, where 0.25 was allowed and predicting no change gives 0.44. That supports a large change's direction, and not its size. The other quantities are unchecked. No measured shift was compared for Be. No measured shift was compared for Ge.", "limits": "There is no silicon channel, gate metal or fixed charge, and the layer was put at the interface by hand. The potentials have no explicit long-range electrostatics. PET-MAD's energies favour large dipoles more than r²SCAN's do, so it probably exaggerates differences between layers. The slab's free faces can set its gap. The melt's height is fixed by an assumed volume for each oxide, which the added thickness mostly repeats.", "note": "This is one small glass. Its step scatters from glass to glass by 0.6 to 1.2 V, depending on the layer, so only the mean of many is a prediction. A state's shares are as the DFT code divides it among the atoms, and another division would give other shares.", "zero_of_the_shifts": "The blank only adds HfO₂ to HfO₂, which should shift nothing, yet its vacuum step lies 0.26 ± 0.05 V from that of the stack with no layer, for an unknown cause. So the zero of these shifts is unsure by about that much, and those from the blank were mostly more negative than the measured ones. This layer's mean shift is negative from the blank and positive from the stack with no layer, so the calculation doesn't show which way it moves a threshold.", "threshold_shift_of_all_cells_V": {"mean": -0.013, "standard_error": 0.083, "cells": 125, "mean_from_the_stack_with_no_layer": 0.26}, "r2SCAN": {"vacuum_step_hafnia_less_silica_eV": -1.028, "slab_gap_eV": 3.976, "highest_filled_state_shares": {"O": 0.95, "Si": 0.0, "Hf": 0.05, "Be": 0.0, "Ge": 0.0}, "lowest_empty_state_shares": {"O": 0.58, "Si": 0.04, "Hf": 0.09, "Be": 0.01, "Ge": 0.28}, "threshold_shift_V": -0.267, "largest_force_left_eV_per_angstrom": 0.041, "dopants": {"Be": {"effective_coordination_number": 3.16, "oxygen_bond_angstrom": 1.604, "share_of_its_oxygens_on_Si": 0.14, "share_of_its_oxygens_on_Hf": 0.86}, "Ge": {"effective_coordination_number": 4.2, "oxygen_bond_angstrom": 1.781, "share_of_its_oxygens_on_Si": 0.35, "share_of_its_oxygens_on_Hf": 0.45}}, "Si_O_Si_bridges": 44, "oxygens_on_one_Si": 8, "O_O_bonds": 0}, "structure_from_the_learned_potentials": {"cell_angstrom": [10.5, 10.5, 29.0], "elements": "O O Si O O O O Si O O O Si O O O Si O Si Si O O O O O O O Si O Si Si O O O Si O O Si O Si O Si O O O O Si O O Si O Si O O O O Si O O Si O O Si Si O O Si Si O Si Si O O O O Hf O O O O O O O O O Hf Hf O Hf Hf O O Hf O Hf O O O Hf O Hf Hf O O O O O O Hf Hf O O O Hf Hf O O Hf O Hf O O Hf O O O Hf O O O O Hf Hf O Hf O O O Hf O O O O Hf Hf O O O O Be Ge Be O Ge Ge Ge O O O Ge O O O O Ge O O", "tags": "1000100110000110010010110010011010101111100110011111001110000100111100112212111222122212111221121121212122212211121212112222122111122211211121211111111111111111111111", "positions_angstrom": [[6.364, 9.039, 10.16], [10.329, 9.98, 5.717], [3.38, 1.358, 6.42], [6.757, 5.049, 8.614], [0.996, 9.314, 10.004], [6.169, 8.656, 5.917], [4.841, 9.188, 8.099], [5.157, 2.948, 11.995], [4.762, 7.07, 12.908], [3.032, 5.545, 5.492], [8.821, 7.913, 5.793], [7.364, 7.682, 6.46], [7.902, 3.769, 6.645], [8.528, 7.575, 10.674], [4.192, 2.065, 10.997], [0.332, 0.782, 6.535], [10.494, 8.426, 7.825], [4.454, 2.025, 9.347], [10.331, 9.633, 8.914], [9.469, 2.91, 8.641], [9.3, 3.575, 11.071], [4.723, 3.605, 9.241], [4.669, 6.018, 10.439], [5.697, 0.955, 9.253], [10.488, 4.592, 6.937], [1.016, 7.548, 5.526], [10.4, 3.259, 9.937], [3.54, 8.05, 6.154], [9.413, 3.357, 7.08], [3.743, 6.655, 11.675], [10.158, 1.052, 12.612], [0.295, 0.471, 8.139], [0.904, 2.136, 10.609], [10.304, 8.426, 6.195], [9.223, 7.808, 16.125], [1.853, 0.997, 6.1], [2.394, 9.451, 10.827], [8.42, 8.037, 13.35], [1.137, 5.827, 13.052], [8.299, 3.342, 13.579], [1.166, 1.408, 12.064], [9.912, 2.078, 6.213], [6.963, 6.157, 6.156], [6.136, 4.025, 11.216], [0.835, 4.522, 9.416], [3.625, 4.202, 6.258], [1.872, 6.428, 7.657], [6.151, 2.0, 12.853], [7.771, 8.482, 9.549], [3.729, 10.072, 10.142], [5.632, 4.781, 9.852], [2.017, 0.03, 11.974], [3.558, 1.579, 8.027], [3.666, 2.724, 5.568], [10.401, 2.232, 15.352], [5.19, 9.92, 9.463], [4.232, 3.727, 13.081], [4.324, 0.111, 5.953], [2.386, 6.914, 6.174], [5.187, 4.408, 6.625], [7.48, 7.823, 8.06], [9.032, 7.111, 12.159], [4.714, 9.126, 6.498], [2.556, 3.998, 7.481], [0.16, 7.005, 12.411], [9.148, 4.237, 12.532], [7.129, 2.323, 14.091], [2.504, 5.695, 12.154], [6.7, 4.818, 7.002], [1.29, 4.928, 7.893], [8.396, 5.64, 12.322], [8.804, 9.738, 9.393], [6.372, 5.723, 23.444], [1.122, 8.477, 21.683], [2.88, 3.396, 17.9], [1.113, 5.749, 21.492], [7.918, 0.952, 14.442], [9.931, 1.92, 19.805], [0.866, 4.44, 17.959], [4.626, 8.479, 21.672], [4.624, 0.504, 21.487], [6.372, 0.473, 23.439], [2.894, 7.097, 19.705], [2.869, 5.724, 23.438], [9.874, 9.597, 21.981], [8.12, 1.76, 23.076], [7.894, 4.054, 17.929], [8.12, 7.009, 23.074], [1.185, 0.75, 19.447], [3.435, 7.599, 15.526], [4.085, 1.494, 14.877], [4.622, 1.762, 23.07], [4.62, 3.227, 21.681], [4.712, 0.855, 19.201], [6.38, 4.551, 19.928], [9.871, 8.162, 23.508], [5.177, 4.286, 17.911], [8.224, 0.535, 19.326], [6.369, 8.164, 23.496], [4.598, 5.828, 19.336], [4.621, 7.014, 23.065], [4.658, 7.312, 17.938], [6.369, 2.914, 23.505], [6.346, 8.142, 15.237], [1.117, 3.224, 21.681], [9.869, 5.72, 23.444], [8.127, 8.474, 21.683], [9.93, 8.531, 17.814], [9.867, 4.344, 21.974], [9.868, 2.912, 23.501], [6.392, 7.16, 19.856], [9.723, 4.614, 19.854], [7.988, 5.847, 19.369], [2.868, 4.345, 21.974], [9.935, 9.822, 19.762], [2.875, 8.163, 23.495], [3.007, 8.446, 18.215], [9.875, 0.471, 23.453], [9.807, 3.244, 18.323], [2.921, 4.532, 19.738], [2.869, 2.913, 23.501], [2.874, 9.596, 21.97], [8.127, 0.498, 21.496], [4.623, 5.749, 21.488], [9.104, 1.346, 17.537], [1.12, 1.76, 23.073], [2.876, 0.472, 23.438], [4.34, 1.954, 17.426], [4.684, 9.78, 17.939], [6.395, 9.939, 19.834], [6.589, 4.892, 16.412], [6.372, 4.345, 21.975], [8.118, 3.22, 21.681], [1.118, 7.011, 23.072], [6.524, 1.908, 19.109], [6.337, 2.888, 15.46], [8.119, 5.748, 21.492], [1.158, 5.973, 19.238], [7.679, 5.73, 15.012], [2.748, 9.814, 19.735], [1.117, 0.502, 21.492], [9.676, 7.015, 19.123], [6.378, 9.596, 21.97], [6.298, 8.452, 18.328], [1.621, 5.993, 14.598], [0.923, 10.098, 17.653], [2.92, 1.901, 19.485], [8.056, 9.434, 17.977], [4.958, 2.013, 16.002], [0.138, 0.937, 16.607], [6.421, 3.459, 18.779], [2.872, 3.821, 15.625], [9.657, 1.014, 14.264], [4.931, 7.284, 14.642], [3.211, 2.787, 14.177], [7.149, 6.522, 17.575], [1.241, 7.527, 17.822], [2.94, 7.998, 11.259], [2.988, 5.736, 15.714], [1.871, 2.341, 13.172], [1.136, 2.059, 17.694], [2.955, 5.522, 17.463], [4.886, 5.594, 15.326], [8.012, 7.448, 14.96], [10.301, 10.229, 15.314], [0.168, 4.515, 13.045]]}, "structure_after_r2SCAN": {"cell_angstrom": [10.5, 10.5, 29.0], "elements": "O O Si O O O O Si O O O Si O O O Si O Si Si O O O O O O O Si O Si Si O O O Si O O Si O Si O Si O O O O Si O O Si O Si O O O O Si O O Si O O Si Si O O Si Si O Si Si O O O O Hf O O O O O O O O O Hf Hf O Hf Hf O O Hf O Hf O O O Hf O Hf Hf O O O O O O Hf Hf O O O Hf Hf O O Hf O Hf O O Hf O O O Hf O O O O Hf Hf O Hf O O O Hf O O O O Hf Hf O O O O Be Ge Be O Ge Ge Ge O O O Ge O O O O Ge O O", "tags": "1000100110000110010010110010011010101111100110011111001110000100111100112212111222122212111221121121212122212211121212112222122111122211211121211111111111111111111111", "positions_angstrom": [[6.382, 9.036, 10.158], [10.329, 9.98, 5.717], [3.38, 1.358, 6.42], [6.757, 5.049, 8.614], [0.999, 9.312, 9.991], [6.169, 8.656, 5.917], [4.841, 9.188, 8.099], [5.15, 2.878, 11.904], [4.649, 7.06, 12.912], [3.032, 5.545, 5.492], [8.821, 7.913, 5.793], [7.364, 7.682, 6.46], [7.902, 3.769, 6.645], [8.546, 7.511, 10.576], [4.123, 2.04, 10.934], [0.332, 0.782, 6.535], [10.494, 8.426, 7.825], [4.455, 2.023, 9.316], [10.331, 9.633, 8.914], [9.469, 2.91, 8.641], [9.376, 3.412, 11.063], [4.723, 3.605, 9.241], [4.676, 5.995, 10.442], [5.7, 0.952, 9.244], [10.488, 4.592, 6.937], [1.016, 7.548, 5.526], [10.451, 3.205, 9.894], [3.54, 8.05, 6.154], [9.413, 3.357, 7.08], [3.698, 6.597, 11.649], [10.144, 0.884, 12.329], [0.295, 0.471, 8.139], [0.981, 2.05, 10.446], [10.304, 8.426, 6.195], [9.25, 7.416, 15.854], [1.853, 0.997, 6.1], [2.407, 9.392, 10.8], [8.295, 7.903, 13.21], [1.097, 5.745, 12.976], [8.267, 3.187, 13.475], [1.165, 1.316, 11.901], [9.912, 2.078, 6.213], [6.963, 6.157, 6.156], [6.14, 3.984, 11.188], [0.847, 4.509, 9.413], [3.625, 4.202, 6.258], [1.872, 6.428, 7.657], [6.149, 1.835, 12.618], [7.777, 8.482, 9.531], [3.755, 10.01, 10.15], [5.64, 4.773, 9.846], [2.064, -0.03, 11.953], [3.558, 1.579, 8.027], [3.666, 2.724, 5.568], [10.379, 1.894, 15.086], [5.207, 9.912, 9.464], [4.243, 3.609, 13.025], [4.324, 0.111, 5.953], [2.386, 6.914, 6.174], [5.187, 4.408, 6.625], [7.48, 7.823, 8.06], [9.0, 7.005, 12.054], [4.714, 9.126, 6.498], [2.556, 3.998, 7.481], [0.123, 6.924, 12.348], [9.13, 4.125, 12.475], [7.13, 2.083, 13.862], [2.462, 5.604, 12.073], [6.7, 4.818, 7.002], [1.29, 4.928, 7.893], [8.397, 5.515, 12.148], [8.806, 9.741, 9.394], [6.384, 5.311, 23.099], [1.134, 8.065, 21.339], [2.859, 3.007, 17.644], [1.126, 5.337, 21.148], [7.897, 0.687, 14.115], [9.927, 1.508, 19.448], [0.88, 4.042, 17.654], [4.638, 8.067, 21.327], [4.637, 0.092, 21.142], [6.384, 0.061, 23.095], [2.94, 6.734, 19.382], [2.882, 5.312, 23.093], [9.887, 9.185, 21.636], [8.132, 1.348, 22.732], [7.892, 3.665, 17.556], [8.133, 6.597, 22.729], [1.203, 0.345, 19.11], [3.353, 7.478, 15.557], [4.014, 1.226, 14.581], [4.634, 1.35, 22.726], [4.633, 2.816, 21.337], [4.701, 0.438, 18.872], [6.402, 4.138, 19.579], [9.884, 7.75, 23.164], [5.172, 3.926, 17.568], [8.219, 0.155, 18.986], [6.382, 7.752, 23.151], [4.62, 5.454, 19.034], [4.634, 6.602, 22.721], [4.73, 6.906, 17.634], [6.382, 2.502, 23.16], [6.302, 7.968, 15.253], [1.13, 2.813, 21.336], [9.881, 5.308, 23.099], [8.14, 8.062, 21.339], [9.958, 8.137, 17.565], [9.879, 3.932, 21.629], [9.881, 2.5, 23.157], [6.435, 6.764, 19.527], [9.697, 4.169, 19.514], [8.015, 5.438, 19.051], [2.88, 3.933, 21.629], [9.951, 9.41, 19.426], [2.887, 7.751, 23.15], [3.066, 8.036, 17.809], [9.887, 0.059, 23.108], [9.808, 2.85, 17.969], [2.938, 4.136, 19.447], [2.881, 2.501, 23.156], [2.887, 9.184, 21.625], [8.14, 0.086, 21.151], [4.635, 5.337, 21.144], [9.087, 0.95, 17.193], [1.132, 1.348, 22.728], [2.888, 0.06, 23.093], [4.324, 1.573, 17.126], [4.721, 9.395, 17.58], [6.398, 9.548, 19.496], [6.557, 4.57, 16.126], [6.384, 3.933, 21.631], [8.13, 2.808, 21.336], [1.131, 6.599, 22.728], [6.527, 1.514, 18.758], [6.293, 2.558, 15.22], [8.131, 5.336, 21.147], [1.221, 5.605, 18.914], [7.458, 5.548, 14.667], [2.781, 9.442, 19.352], [1.129, 0.09, 21.147], [9.715, 6.596, 18.835], [6.39, 9.185, 21.626], [6.334, 8.072, 17.989], [1.626, 5.894, 14.505], [0.901, 9.71, 17.302], [2.915, 1.525, 19.188], [8.087, 9.051, 17.658], [4.934, 1.66, 15.714], [0.126, 0.541, 16.287], [6.436, 3.061, 18.418], [2.818, 3.568, 15.438], [9.634, 0.715, 13.968], [4.84, 7.177, 14.649], [3.168, 2.583, 13.984], [7.207, 6.141, 17.262], [1.256, 7.153, 17.521], [2.884, 7.914, 11.192], [2.946, 5.461, 15.575], [1.783, 2.319, 12.993], [1.148, 1.657, 17.372], [2.929, 5.204, 17.305], [4.771, 5.436, 15.157], [7.925, 7.22, 14.792], [10.278, 9.888, 14.937], [0.11, 4.458, 13.052]]}, "run_times": ["melt and quench of 2 cells with the learned potential PET-MAD, 64 runs (166 atoms): 2,776 to 7,722 s each on 4 vCPUs (AMD EPYC, Intel Xeon).", "r²SCAN relaxation, 128 runs (166 atoms): 108 to 814 s each on 16 vCPUs (AMD EPYC, Intel Xeon).", "HSE06 single point, 4 runs (166 atoms): 473 to 689 s each on 16 vCPUs (AMD EPYC)."]}